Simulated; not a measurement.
{"formula": "HfTi2Pd4Sb4", "space_group": "I-42m", "property": "band gap under pressure", "method": {"name": "r²SCAN, from cells of slightly less and more volume with the shape and atoms relaxed, at 0 K", "program": "dft", "known_error": "In our tests of r²SCAN on nine mostly stiff crystals without moments, the gap's dE/d ln V was on average 1.0 eV from the measured one and its dE/dP 7 meV per GPa, though a soft crystal's error per GPa can be many times that."}, "notes": ["The slopes leave out spin–orbit coupling, which can change them."], "caution": "Some of these results are doubtful; see the notes after them.", "structure": {"cell": {"a": 6.233, "c": 12.271}, "sites": [["Hf", "2a", 0, 0, 0], ["Ti", "4d", 0, 0.5, 0.25], ["Pd", "8i", 0.2405, 0.2405, 0.1317], ["Sb", "4c", 0, 0.5, 0], ["Sb", "4e", 0, 0, 0.2608]], "relaxed_in": "r²SCAN", "starting_structure": "a calculated one from the Open Quantum Materials Database"}, "values": {"gap_slope_with_pressure_meV_per_GPa": 6.5, "gap_slope_with_log_volume_eV": -0.75, "least_direct_gap_slope_with_log_volume_eV": -0.99, "hydrostatic_bulk_modulus_GPa": 116}, "ground_state": {"method": "r²SCAN", "program": "dft", "energy_above_hull_meV_per_atom": 5, "band_gap_eV": 0.77, "band_gap_with_spin_orbit_eV": 0.72, "magnetic_order": "none"}, "notes_on_the_results": {"notes": ["With 2% less and more volume (steps of 0.02 in ln V), and the shape and atoms relaxed, the pressure changes by +2.43 and −2.21 GPa, which is a bulk modulus of 116 GPa. Each 1% of volume changes a by 0.32% and c by 0.36%.", "The r²SCAN gap changes by +14 meV when squeezed and by −16 meV when stretched, so dE/d ln V is −0.75 eV and dE/dP is 6.5 meV per GPa.", "The least direct gap changes by +19 meV when squeezed and by −20 meV when stretched, so its dE/d ln V is −0.99 eV and its dE/dP is 8.6 meV per GPa.", "A slope of under 1 eV in the volume is within the method's error, so even its sign is unsure.", "The remaining notes are on the crystal's structure and ground state.", "Without spin–orbit coupling, a narrow gap in r²SCAN of a compound of Sb, Te, Hg or Tl can be too wide as well as too narrow."]}, "run_times": {"this_property": ["r²SCAN relaxation in a fixed cell, 5 runs (11 atoms, 144 k-points): from 16 s (2 steps) to 24 s (4 steps) on 16 vCPUs (AMD EPYC), summing to 96 s.", "r²SCAN single point with band energies, 3 runs (11 atoms, 5×5×5 k-mesh, bands at 32 k-points): 25 to 33 s each on 4 vCPUs (AMD EPYC), summing to 91 s.", "Together these used 32 vCPU-minutes."]}}